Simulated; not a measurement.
{"formula": "BaLaRh4", "space_group": "F-43m", "property": "surface energy and work function", "of": {"face": "(1 1 0)", "terminations": ["2 Rh, with BaLaRh2 at 1.37 Å beneath it as cut", "BaLaRh2, with 2 Rh at 1.37 Å beneath it as cut"]}, "method": {"name": "r²SCAN on a slab", "program": "dft", "known_error": "In our r²SCAN tests, work functions were 0.2 eV too low on average and up to 0.7 (37 faces of 16 crystals), and five elements' mean surface energies within 21% of measurement; compounds' are untested."}, "notes": ["The surface stress is rough: in our test on one face of a metal, it went from 0.8 to 1.9 N/m with the mesh and the thickness.", "The cut breaks 16.5 Ba–Rh (3.21 Å), 16.5 La–Rh (3.21 Å), 14.2 Rh–Rh (2.73 to 2.74 Å) and 4.7 Ba–La (3.35 Å) bonds per nm², for the two new faces together.", "The slab's two sides differ, so its energy and stress are their means, and any pair of numbers is in the order of the terminations.", "The slab is bare and stoichiometric. A learned potential (PET-OMat) chose its cut and starting positions, from which r²SCAN relaxed it, with its middle held. A reconstruction may have been missed, and no other thickness was tried."], "caution": "Some of these results are doubtful; see the notes after them.", "values": {"mean_surface_energy_J_per_m2": 1.36, "work_function_eV": [2.98, 2.44], "mean_tensile_surface_stress_averaged_over_directions_N_per_m": 1.6, "outer_atoms_move_out_from_slab_middle_A": [{"Rh": -0.25}, {"Ba": 0.59, "La": -0.33, "Rh": -0.22}]}, "structure": {"cell": {"a": 7.741}, "sites": [["Ba", "4a", 0, 0, 0], ["La", "4c", 0.25, 0.25, 0.25], ["Rh", "16e", 0.6247, 0.6247, 0.6247]], "relaxed_in": "r²SCAN", "starting_structure": "a calculated one from the Alexandria database", "slab": {"atoms": 30, "thickness_A": 13.7, "surface_cell": {"a": 5.47, "b": 7.74, "gamma": 90.0}}}, "ground_state": {"method": "r²SCAN", "program": "dft", "energy_above_hull_meV_per_atom": 21, "magnetic_order": "none"}, "notes_on_the_results": {"notes": ["Relaxing moves Ba atoms by up to 1.4 Å, so the values are of a face that has rearranged, and may no longer end as it was cut.", "Another cut of this face gives 1.3 J/m²."]}, "run_times": {"this_property": ["The learned potential PET-OMat, first guess at the structure, which DFT may not use (6 atoms): 9 s on 4 vCPUs (AMD EPYC).", "The learned potential PET-OMat, screening and relaxations of candidate slabs, 3 runs (at most 112 atoms): from 40 s (1 face) to 2.7 min (7 faces) on 16 vCPUs, summing to 4.7 min.", "r²SCAN relaxation in a fixed cell, 4 runs (cell with vacuum): from 17 s (18 atoms, 49 k-points, 5 steps) to 2.4 min (36 atoms, 28 k-points, 11 steps) on 16 vCPUs, summing to 5.9 min.", "r²SCAN relaxation in a fixed cell (48 atoms, 25 k-points, cell with vacuum, 6 steps): 2.3 min on 4 vCPUs (AMD EPYC 9R45).", "r²SCAN single point, 6 runs: from 17 s (18 atoms, 100 k-points, cell with vacuum) to 1.7 min (12 atoms, 900 k-points) on 16 vCPUs, summing to 6.8 min.", "r²SCAN single point, 3 runs: from 89 s (6 atoms, 1,500 k-points) to 3.1 min (12 atoms, 833 k-points) on 4 vCPUs (Intel Xeon), summing to 6.8 min.", "Together these used 5.2 vCPU-hours.", "These runs were for 5 cuts of its faces together."]}}